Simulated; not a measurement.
{"property": "capture of carriers at a defect's level", "host": "diamond", "formula": "C", "space_group": "Fd-3m", "defect": "Ge on a site of C next to S on a site of C", "symbol": "Ge_C–S_C", "level": "(+1/0)", "series": ["Capture at the levels of Ge_C–S_C in diamond", "Capture at the (+1/0) level of Ge_C in diamond, alone and with a neighbouring defect", "Capture at the (+1/0) level of S_C in diamond, alone and with a neighbouring defect"], "method": "Every value is calculated by DFT, and not measured, in our plane-wave PAW DFT code. Each is under its method's name: the screened hybrid HSE06; DD-r²SCAN, which is r²SCAN with a share of 1/ε∞ = 0.173 of unscreened exact exchange; the middle-range hybrid HISS; or plain r²SCAN, whose gap is too narrow. The cell has 216 sites, on r²SCAN's lattice, with a shifted 2×2×2 k-mesh and smooth cutoffs centred on 390 eV (HSE06, DD-r²SCAN, HISS and r²SCAN). Each charge's start came from a search of many sites, shapes and spins in r²SCAN and HSE06, on an earlier build. HSE06 relaxed those starts. To find two states that a downhill path joins, one charge's structure is then given the other charge and relaxed. Each method relaxed both states at those spins, and followed each along the line through the minima, with closed shells kept unpolarised. Lower electronic states were searched for at both minima's structures, and not at the other points. The points take a looser SCF tolerance than the default, which moved a test's energy by under 0.2 meV. Where the carrier leaves its orbital on the defect, the difference of the two curves is extended as a straight line. Levels have Kumagai and Oba's correction (Phys. Rev. B 89, 195205), and count from that method's own band edges. Cross-sections follow Alkauskas, Yan and Van de Walle (Phys. Rev. B 90, 075202), on each method's anharmonic curves. All take HSE06's electron–phonon coupling with the bands within 26 meV of the edge, uncorrected for the cell's charge, and a point charge's Sommerfeld factor at HSE06's harmonic mean mass. That analysis is by our own code. There is no spin–orbit coupling, dispersion term, vibrational entropy or narrowing of the gap by vibrations.", "lab_check": {"result": "This kind missed most of the marks that were set before it was compared with measurements. Only its levels passed. The figures are HSE06's, mostly for Si, Ge and GaN, and no gate oxide or silicon nitride was checked.", "levels": "Passed in HSE06 and DD-r²SCAN, and missed in the other two. 55 of 57 were found, and missed by 0.13 eV on average (10% of the gap), and by up to 0.67. DD-r²SCAN's missed by 0.13, HISS's by 0.18 and r²SCAN's by 0.28. Differences within a host missed by 0.14 eV, which is 90% of their mean size, though those over 0.2 eV had the right sign in 93% of pairs. The only three in oxides (Ga₂O₃ and ZnO) were all about 0.4 eV too shallow (34 to 71% of their depth). HSE06's gaps of GaN and AlN are 8% too narrow, and the other hybrids' 5 to 16% too wide. Oxides' gaps may be further off.", "relaxation_energies": "Missed. 20 were too large by 0.17 eV on average (53% of the measured mean), as an offset and not a factor, and the other hybrids' were larger still. In GaN about 0.07 eV of that comes from how the measured ones are defined. Changes within a host were good to 28%, and those over 0.1 eV had the right sign in 96% of pairs. Ten phonon energies were 37% too low, largely as they leave out the ions beyond the cell.", "light": "Missed. All 16 energies were too low, by 0.45 eV on average (17%; DD-r²SCAN's missed by 12% and HISS's by 11%) and by up to 1.3 in ZnO, though changes over 0.2 eV within a host all had the right sign. Ten widths in GaN were within 11% on average, but their order was unreliable.", "cross_sections": "Missed badly. 30 of 44 got a value. The 16 that release under three times their relaxation energy were off by a median factor of 10, and by up to 10⁵. The other 14 were off by a median factor of about 6,000, and by up to 10¹⁰ or more, nearly all too low, as were all 7 at attractive centres.", "barriers": "Missed. The cross-sections' own had a value for only 11, which missed by 0.02 eV on average, or as much as their size. Of the 16 classical barriers on the curves, 8 were under 0.1 eV, and the rest were 0.12 to 2.3 eV. So a high barrier or a small cross-section here doesn't show that the real capture is slow."}, "known_error": "A random sample, of 69 levels of 25 defects, was repeated in HSE06 in a cell about twice as large, at one k-point. In gaps over 2 eV the levels moved by 0.3% of the gap on average, the relaxation energies by 1.5% of their mean and the barriers by 5% of theirs. In narrower gaps those were 1.3%, 7% and 27%, the last mostly in a few cases. Cross-sections typically moved under twofold, but at worst by over 10⁵ (in Ge). By the later, fuller set of those repeats, about one in nine distances between the minima, and one in seven Huang–Rhys factors, moved by 10% or more. Searching 26 crossings in all coordinates changed their barriers by about 20% of their mean, and lowered 5 by over 0.1 eV. In a small cell, VASP's HSE06 repeated 172 sums of the two relaxation energies to 0.3% of their mean in the wider gaps, and to 0.5% in the narrower. In one more it ended in another electronic state, and was 55% higher. A barrier that rests on an extended curve is rough. Searching 61 defects again, with three times the random moves, found a lower state at 7 of their 183 stable charges (4%).", "definitions": "Q is the mass-weighted distance along the straight line from the higher charge's minimum (x = 0) to the lower's (x = 1). A charge's relaxation energy is its energy at the other's structure above its own minimum. Its phonon energy is from the cell's curvature along Q about that minimum, and its Huang–Rhys factor counts the phonons in its relaxation. A barrier on the curves is the least classical energy at which the two states meet, with the carrier at its band's edge. Tunnelling or a crossing off the line can make a real activation energy far lower, and a repulsive centre's field adds to it. Marcus's is (released − λ)²/4λ, for the mean relaxation energy λ, where the two are within twofold. A capture is inverted if it releases more than the final charge's relaxation energy. Light's energies are vertical ones, between the level and that band's edge. They're given where they lie in the gap and both charges keep the carrier on the defect, and don't show that it glows. A width is at half height, for a Gaussian. It takes one vibration along the line for all those in the cell, and so is narrower than they would give wherever soft and stiff ones both take part. A cross-section is for direct capture by many phonons alone, into one final structure, and is the coefficient over √(3kT/m), with the density-of-states mass. It leaves out capture through excited or hydrogen-like states, other vibrations, Auger capture and light, so a real one can be far larger. The carrier is taken to be in its band, though many oxides trap holes by themselves. A host's atom between the sites, with an empty site beside it, has sometimes just swung aside by about 1 Å, with its bonds whole. A small v is a vacancy.", "notes_with_values_in_HSE06_unless_they_name_another_method": ["Some of these results are doubtful; see the notes after them."], "band_gap_eV": {"HSE06": 5.29, "DD-r²SCAN": 5.59, "HISS": 6.02, "r²SCAN": 4.36}, "level_above_valence_band_eV": {"HSE06": 3.38, "DD-r²SCAN": 3.61, "HISS": 3.88, "r²SCAN": 2.91}, "distance_between_the_minima_u½Å": {"HSE06": 1.94, "DD-r²SCAN": 1.93, "HISS": 1.94, "r²SCAN": 1.88}, "longest_move_of_an_atom_Å": {"HSE06": 0.2, "DD-r²SCAN": 0.2, "HISS": 0.2, "r²SCAN": 0.19}, "states": [{"charge": 1, "net_spin_μB": 1, "structure_in_HSE06": "One S lies 0.36 Å from a 4-fold site of C, with 3 C at 1.71 Å and 1 Ge at 2.02 Å. One Ge lies on a 4-fold site of C, with 3 C at 1.76 Å and 1 S at 2.02 Å. Those two atoms are 2.02 Å apart.", "relaxation_energy_eV": {"HSE06": 0.57, "DD-r²SCAN": 0.59, "HISS": 0.6, "r²SCAN": 0.57}, "phonon_energy_meV": {"HSE06": 40, "DD-r²SCAN": 41, "HISS": 41, "r²SCAN": 41}, "Huang_Rhys_factor": {"HSE06": 14.0, "DD-r²SCAN": 14.0, "HISS": 15.0, "r²SCAN": 14.0}}, {"charge": 0, "net_spin_μB": 0, "structure_in_HSE06": "One S lies 0.43 Å from a 4-fold site of C, with 3 C at 1.72 to 1.75 Å and 1 Ge at 1.99 Å. One Ge lies on a 4-fold site of C, with 3 C at 1.75 to 1.77 Å and 1 S at 1.99 Å. Those two atoms are 1.99 Å apart.", "relaxation_energy_eV": {"HSE06": 0.63, "DD-r²SCAN": 0.64, "HISS": 0.77, "r²SCAN": 0.5}, "phonon_energy_meV": {"HSE06": 60, "DD-r²SCAN": 61, "HISS": 63, "r²SCAN": 57}, "Huang_Rhys_factor": {"HSE06": 11.0, "DD-r²SCAN": 11.0, "HISS": 12.0, "r²SCAN": 8.7}}], "electron_capture": {"reaction": "Ge_C–S_C(+1) + e⁻ → Ge_C–S_C(0)", "centre": "attractive", "energy_released_eV": {"HSE06": 1.92, "DD-r²SCAN": 1.97, "HISS": 2.14, "r²SCAN": 1.44}, "barrier_on_the_curves_eV": {"HSE06": "not found, as the level stops moving", "DD-r²SCAN": "not found, as the level stops moving", "HISS": "not found, as the level stops moving", "r²SCAN": "not found, as the level stops moving"}, "Marcus's_barrier_eV": {"HSE06": 0.72, "DD-r²SCAN": 0.75, "HISS": 0.77, "r²SCAN": 0.39}, "emitted_light_eV": {"HSE06": 1.29, "DD-r²SCAN": 1.34, "HISS": 1.37, "r²SCAN": 0.95}, "absorbed_light_that_frees_the_carrier_eV": {"HSE06": 2.49, "DD-r²SCAN": 2.57, "HISS": 2.74, "r²SCAN": 2.01}, "no_cross_section": "The curves give none."}, "hole_capture": {"reaction": "Ge_C–S_C(0) + h⁺ → Ge_C–S_C(+1)", "centre": "neutral", "energy_released_eV": {"HSE06": 3.38, "DD-r²SCAN": 3.61, "HISS": 3.88, "r²SCAN": 2.91}, "barrier_on_the_curves_eV": {"HSE06": "over 2.5", "DD-r²SCAN": "over 2.5", "HISS": "over 2.5", "r²SCAN": "over 2.5"}, "Marcus's_barrier_eV": {"HSE06": "over 2.5", "DD-r²SCAN": "over 2.5", "HISS": "over 2.5", "r²SCAN": "over 2.5"}, "emitted_light_eV": {"HSE06": 2.81, "DD-r²SCAN": 3.02, "HISS": 3.28, "r²SCAN": 2.35}, "its_width_at_0_K_eV": {"HSE06": 0.38, "DD-r²SCAN": 0.38, "HISS": 0.4, "r²SCAN": 0.37}, "absorbed_light_that_frees_the_carrier_eV": {"HSE06": 4.01, "DD-r²SCAN": 4.25, "HISS": 4.65, "r²SCAN": 3.41}, "doubts_on_the_cross_section": "In HSE06 the capture releases over three times its relaxation energy, where one vibration gives far too little, and other routes usually take over.", "direct_multiphonon_cross_section_at_300_K_cm²": {"HSE06": "under 1e-24", "DD-r²SCAN": "under 1e-24", "HISS": "under 1e-24", "r²SCAN": "under 1e-24"}, "in_HSE06": {"coupling_eV_per_u½Å": 0.053, "coupling_taken_at": "Ge_C–S_C(0)", "Sommerfeld_factor_at_300_K": 1.0}}, "agreement_between_methods": {"the_level_lies": {"in the gap's upper half": "HSE06, DD-r²SCAN, HISS and r²SCAN"}, "the_electron's_capture_is": {"inverted": "HSE06, DD-r²SCAN, HISS and r²SCAN"}, "the_hole's_capture_is": {"inverted": "HSE06, DD-r²SCAN, HISS and r²SCAN"}, "range_of_λ_among_the_hybrids_as_percent_of_its_mean": 13}, "atoms_in_HSE06": {"orbital_that_takes_the_carrier": "By Löwdin's projections at x = 0.5 and one k-point, which can make like atoms differ, it has 27% on S1 (mostly p), 19% on C2 (mostly p) and 19% on C1 (mostly p), and 5% on the half of the atoms that is furthest from the defect.", "columns": "atom | place at x = 0, in Å from the defect's middle | move to x = 1, in Å | moments at x = 0 and 1, in μB", "nearest_atoms": ["S1 | -0.58 0.58 -0.58 | 0.07 -0.07 -0.18 | 0.30 0.00", "Ge1 | 0.58 -0.58 0.58 | -0.02 0.02 -0.05 | 0.03 0.00", "C1 | -1.40 -0.68 -1.41 | -0.13 -0.07 0.08 | 0.12 0.00", "C2 | 0.68 1.40 -1.41 | 0.07 0.13 0.08 | 0.12 0.00", "C3 | -1.41 1.40 0.68 | 0.07 -0.07 -0.14 | 0.12 0.00", "C4 | 1.54 0.53 1.54 | 0.00 0.00 -0.02 | 0.00 0.00", "C5 | 1.54 -1.54 -0.53 | 0.01 -0.01 0.01 | 0.00 0.00", "C6 | -0.53 -1.54 1.54 | 0.00 0.00 -0.02 | 0.00 0.00", "C7 | -0.34 2.21 -2.21 | 0.04 0.04 0.02 | 0.02 0.00", "C8 | -2.21 0.34 -2.21 | -0.04 -0.04 0.02 | 0.02 0.00", "C9 | 1.46 2.20 -0.38 | 0.06 0.07 0.01 | 0.01 0.00", "C10 | -2.20 -1.46 -0.38 | -0.07 -0.06 0.01 | 0.01 0.00", "C11 | -2.20 0.38 1.46 | 0.03 -0.02 -0.05 | 0.01 0.00", "C12 | 1.46 0.38 -2.20 | 0.00 0.06 0.04 | 0.01 0.00"]}, "curves_in_HSE06": {"columns": "x | Q in u½Å | the cell's energy in eV above its own minimum, of Ge_C–S_C(+1) | of Ge_C–S_C(0). Brackets mark a point that the curve leaves out, as one charge's electrons are changing their state there or before it, and a dash one that wasn't obtained.", "points": ["-1.39 | -2.70 | 2.599 | (2.414)", "-1.05 | -2.04 | 1.404 | (1.521)", "-0.72 | -1.40 | 0.607 | (0.967)", "-0.58 | -1.13 | 0.370 | (0.817)", "0.00 | 0.00 | 0.000 | (0.629)", "0.25 | 0.48 | 0.030 | (0.532)", "0.50 | 0.97 | 0.101 | 0.309", "0.75 | 1.45 | 0.256 | 0.091", "1.00 | 1.94 | 0.572 | 0.000", "1.32 | 2.56 | 1.280 | 0.183", "1.57 | 3.05 | 2.099 | 0.618", "1.85 | 3.58 | 3.254 | 1.412", "2.13 | 4.13 | 4.744 | 2.608"]}, "host_crystal": {"primitive_cell_Å": ["0.0000 1.7799 -1.7799", "-1.7799 -1.7799 0.0000", "0.0000 1.7799 1.7799"], "supercell_matrix": [[-3, 0, 3], [-3, 0, -3], [-3, -6, -3]], "nearest_image_Å": 10.7, "means_over_directions_in_r²SCAN": {"optical_permittivity": 5.78, "static_permittivity": 5.78}, "masses_of_one_band_and_valley_in_HSE06": {"electron": {"density_of_states": 0.48, "harmonic_mean": 0.37}, "hole": {"density_of_states": 0.61, "harmonic_mean": 0.33}}}, "notes_on_the_results": {"notes_with_values_in_HSE06_unless_they_name_another_method": ["In the search for starts this pair at +1 and 0 lay above its separated parts at every Fermi level, so there it isn't bound, and would last only while they can't move.", "In HSE06, DD-r²SCAN, HISS and r²SCAN the level stops moving along the line before it reaches the conduction band. An excited state, which an extended curve may follow, or other motions could still take it there, so this doesn't show that electrons are captured slowly.", "In HSE06, DD-r²SCAN and HISS the curves leave out one or more points at or between the minima, from where the energy or slope breaks from their trend, so barriers beyond that are less sure."]}, "run_times": ["HSE06 relaxation and search for lower electronic states in our DFT code, 3 runs (216 atoms): 27 to 34 s each on one H100.", "HSE06 in our DFT code: both charges' relaxations, the points of both curves, and the searches for lower electronic states (216 atoms): 220 s on one H100.", "HSE06 relaxation of the perfect supercell, and band edges in the primitive cell, in our DFT code (216 atoms): 9 s on one H200.", "HSE06 electron–phonon couplings with the band edges in our DFT code (216 atoms): 116 s on one H100.", "DD-r²SCAN in our DFT code: both charges' relaxations, the points of both curves, and the searches for lower electronic states (216 atoms): 229 s on one H100.", "DD-r²SCAN relaxation of the perfect supercell, and band edges in the primitive cell, in our DFT code (216 atoms): 15 s on one H200.", "HISS in our DFT code: both charges' relaxations, the points of both curves, and the searches for lower electronic states (216 atoms): 228 s on one H100.", "HISS relaxation of the perfect supercell, and band edges in the primitive cell, in our DFT code (216 atoms): 27 s on one H200.", "r²SCAN in our DFT code: both charges' relaxations, the points of both curves, and the searches for lower electronic states (216 atoms): 1,060 s on 32 vCPUs (Intel Xeon 6975P-C).", "r²SCAN relaxation of the perfect supercell, and band edges in the primitive cell, in our DFT code (216 atoms): 27 s on 32 vCPUs (Intel Xeon)."]}